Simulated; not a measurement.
{"formula": "Ba2Mg(BO3)2", "space_group": "R-3m", "property": "point defect", "of": {"defect": "Li on Mg's site"}, "method": {"name": "HSE06 supercell at one k-point, with the atoms held where r²SCAN left them after a search in PBEsol, and corrected for its size", "program": "VASP 6.6.1, with our DFT code for the band gap and the permittivities, and pydefect 0.10.1 for the correction", "known_error": "Only two deep acceptors' levels were checked, which were 0.06 and 0.13 eV deeper than measured; it binds localised holes less deeply than our study in r²SCAN, by up to 2 eV in the widest gaps."}, "notes": ["Charges from +1 to −1 were calculated, in a supercell of 66 atoms whose images lie 9.9 Å apart. There, at one mean-value k-point, away from Γ, VASP relaxed eight defect structures with PBEsol, and then, with r²SCAN, the best at each charge that the defect held. A relaxation stops, often at its first step in the second functional, once it is predicted to gain under 4 meV more in the first or 8 meV in the second, and that gain is counted. One that runs out of steps may have up to 50 meV left. The size correction (after Kumagai and Oba) uses a static permittivity of 10.7 to 12.5 by axis.", "Only the nearest neighbours are listed, so longer bonds may be left out.", "The remaining notes are on the crystal's structure and ground state.", "The gap in r²SCAN is typically 20 to 30% too narrow, by our tests."], "caution": "Some of these results are doubtful; see the notes after them.", "structure": {"cell": {"a": 5.352, "c": 16.563}, "sites": [["Ba", "6c", 0, 0, 0.2238], ["Mg", "3a", 0, 0, 0], ["B", "6c", 0, 0, 0.4101], ["O", "18h", 0.1495, 0.8505, 0.5908]], "relaxed_in": "r²SCAN", "starting_structure": "a measured one from the Crystallography Open Database"}, "values": {"host_band_gap_eV": 6.61, "stable_charges": [0, -1], "further_charges_may_be_stable": true, "transition_levels": [{"charges": "0/-1", "above_valence_band_eV": null, "below_conduction_band_eV": null}]}, "ground_state": {"method": "r²SCAN", "program": "our DFT code", "energy_above_hull_meV_per_atom": 0, "magnetic_order": "none"}, "notes_on_the_results": {"notes": ["VASP then ran HSE06 on two of the defect's structures and on the perfect cell, with the atoms held. Those are the states that were stable in r²SCAN or might become so, and the hybrid hasn't tested any other charge. The valence-band top is the perfect cell's highest level, moved by r²SCAN's step from its k-point to the true top, and the gap of 6.6 eV is HSE06's by our DFT code.", "As the Fermi level rises through the gap, the defect's charge goes from 0 to −1. (0/−1) isn't settled: at a charge of 0, the study in r²SCAN, with self-interaction taken out, traps its hole, and the hybrid binds it less than that study does, and by under 0.6 eV if at all, on a structure from that study. It isn't known whether the defect can turn positive.", "Counting from the valence-band top, the study from r²SCAN's energies, in the same gap, has (0/−1) at 0.95 eV. That study's energy at a charge of 0 isn't plain r²SCAN's, whose self-interaction tends to spread a carrier. The trapped hole's energy is taken from its orbital, as calculated in the same structure without that carrier.", "At a charge of −1, it has 6 O at 2.19 to 2.23 Å, where Mg had 6 O at 2.12 Å.", "With self-interaction taken out, the study in r²SCAN traps a hole 0.95 eV from the valence-band top, at a charge of 0. Methods can differ by half an eV or more on such a carrier, even on one structure.", "These further numbers aren't settled. A state at a charge of 0 isn't counted, since a carrier is bound less than in r²SCAN with its self-interaction taken out. If it is counted, then by HSE06's own states, at 0 and −1, (0/−1) lies 0.27 eV above the valence-band top.", "No starting structure put a second hole into the first one's distortion, so a state with two may lie lower than any here, which would deepen its level or add one.", "HSE06 often makes so wide a gap too narrow, by a few tenths of an eV or, in the widest, by over 2 eV, so levels may lie further from one edge or both than is given, and one just inside the true gap may be missed."]}, "run_times": {"this_property": ["Our DFT code, r²SCAN single point (11 atoms, 108 k-points): 3 s on 4 vCPUs (AMD EPYC 9R45).", "Our DFT code, HSE06 single point with band energies (11 atoms, 50 k-points, bands at 1 k-point): 16 s on 16 vCPUs (AMD EPYC).", "Our DFT code, r²SCAN single point with band energies (11 atoms, 196 k-points, bands at 4 k-points): 7 s on 4 vCPUs (AMD EPYC).", "Our DFT code, r²SCAN DFPT Γ-point phonons, permittivity and Born charges with their ground state (11 atoms, 108 k-points, further k-points of its own for the field's response): 48 s on 4 vCPUs (Intel Xeon 6975P-C).", "pydefect, finite-size charge corrections, 13 runs: 2 to 4 s each on 4 vCPUs, summing to 31 s.", "Its runs, timed or not, include those on the perfect crystal, and the semilocal search for the defect's structures."]}}